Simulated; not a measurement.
{"formula": "Sr3Pt8Au", "space_group": "R3m", "property": "electric field gradients and quadrupole couplings", "method": {"name": "r²SCAN", "program": "dft", "known_error": "These runs use's own PAW data, which differ from the ground state's."}, "notes": ["The gradients are for atoms at rest. Vzz is the tensor's principal value of largest size. A coupling is the size of eQVzz/h, for the isotope's tabulated quadrupole moment Q (Stone, IAEA, INDC(NDS)-0833, 2021). A site's number counts its element's sites in the structure's order.", "Spin–orbit coupling is left out, which can move the gradients at and beside Pt and Au. In our tests it moved some heavy elements' by next to nothing, and Bi's in Bi₂Se₃ by over half."], "values": {"sites": {"Sr1": {"Vzz_1e21_V_per_m2": 3.99, "asymmetry": 0.0, "isotope": "87Sr", "quadrupole_coupling_size_MHz": 29.5, "highest_NQR_line_MHz": 4.91}, "Sr2": {"Vzz_1e21_V_per_m2": 0.3, "asymmetry": 0.0, "isotope": "87Sr", "quadrupole_coupling_size_MHz": 2.21, "highest_NQR_line_MHz": 0.369}, "Sr3": {"Vzz_1e21_V_per_m2": -1.84, "asymmetry": 0.0, "isotope": "87Sr", "quadrupole_coupling_size_MHz": 13.6, "highest_NQR_line_MHz": 2.27}, "Pt1": {"Vzz_1e21_V_per_m2": -14.4, "asymmetry": 0.0}, "Pt2": {"Vzz_1e21_V_per_m2": -31.3, "asymmetry": 0.0}, "Pt3": {"Vzz_1e21_V_per_m2": -22.4, "asymmetry": 0.51}, "Pt4": {"Vzz_1e21_V_per_m2": -24.1, "asymmetry": 0.63}, "Au": {"Vzz_1e21_V_per_m2": -2.05, "asymmetry": 0.0, "Vzz_axis": "along c (towards a neighbouring Sr)", "isotope": "197Au", "quadrupole_coupling_size_MHz": 27.1, "highest_NQR_line_MHz": 13.6}}}, "structure": {"cell": {"a": 5.455, "c": 26.766}, "sites": [["Sr", "3a", 0, 0, 0], ["Sr", "3a", 0, 0, 0.1288], ["Sr", "3a", 0, 0, 0.5103], ["Pt", "3a", 0, 0, 0.3161], ["Pt", "3a", 0, 0, 0.8167], ["Pt", "9b", 0.1664, 0.8336, 0.9009], ["Pt", "9b", 0.1679, 0.8321, 0.3988], ["Au", "3a", 0, 0, 0.6323]], "relaxed_in": "r²SCAN", "starting_structure": "a calculated one from the Alexandria database"}, "ground_state": {"method": "r²SCAN", "program": "dft", "energy_above_hull_meV_per_atom": 34, "magnetic_order": "none"}, "notes_on_the_results": {"notes": ["By Löwdin's projections in the DFT code, Au's d orbitals hold 9.78 electrons, and dxy + dx²−y² − (dxz + dyz)/2 − dz² is 0.00, with z along the axis of Vzz. These counts move charge from anions to cations, so they compare only between sites with like neighbours, and to about 0.03 electron. A positive imbalance makes Vzz more positive, but uneven p orbitals, which aren't counted, often outweigh it.", "The gradient at Pt1, Pt2, Pt3 and Pt4 is what is left of large parts that cancel.", "The gradient at Au is less sure than the known error says. Those of linear gold(I) were 11 to 38% too small, and those of square-planar gold(III) up to 1.9 mm/s off, most of all where the measured one is near zero.", "At Sr1, Sr2, Sr3, Pt1, Pt2, Pt3 and Pt4, a coarser mesh of k-points may change the gradient by up to a quarter, or by 0.04 × 10²¹ V/m² where it is small.", "We haven't compared a gradient at Pt1, Pt2, Pt3 and Pt4 with measurement, so the known error doesn't cover it."]}, "run_times": {"this_property": ["r²SCAN single point with electric field gradients (12 atoms, 864 k-points): 2.1 min on 4 vCPUs (Intel Xeon).", "r²SCAN single point with electric field gradients on a coarser k-mesh as a check (12 atoms, 500 k-points): 2.1 min on 4 vCPUs (Intel Xeon).", "r²SCAN single point (12 atoms, 500 k-points): 2.2 min on 4 vCPUs (Intel Xeon).", "Together these used 26 vCPU-minutes."]}}